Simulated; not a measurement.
{"formula": "NaLiZn2H6", "space_group": "C2/c", "property": "orbital make-up of the electronic states", "method": {"name": "r²SCAN, with Löwdin's projections of the states", "program": "our DFT code", "known_error": "In our tests on 61 crystals, our DFT code and VASP agreed within 0.05 eV on a centre and 1 point on a share nine times in ten, but another choice of orbitals often changes a share by 10 to 60% of itself, and typically moves a centre by 0.1 eV, or by 0.3 for an early metal's d and 0.7 for a metal's p."}, "notes": ["Our DFT code projects the states on free atoms' orbitals, made orthogonal by Löwdin's method, and our own script averages over energy, so counts and shares are approximate.", "A shell's centre is the mean energy of the middle 80% of its filled states, over all its element's atoms, and its marks are the means around their 10% and 90% points. Its count includes its share of the bonds, so a formally empty shell has one too.", "In our tests against measurement (in arXiv:1505.05245 and arXiv:2007.11150), r²SCAN put the d states of Zn and Cd 1.6 to 3.2 eV too high.", "Energies are from the valence-band top, and states are counted down to −12 eV, or −17 for Zn 3d. A shell may have gaps between its marks, so its centre is a mean and needn't be a level. Weight in a distant band can pull a mark far out, and the centre too.", "The shares of the highest filled and the lowest empty state are means over any states that are degenerate with them. Those within 0.3 eV can differ, since a flatter band nearby can outweigh that state.", "The remaining notes are on the crystal's structure and ground state.", "The gap in r²SCAN is typically 20 to 30% too narrow, by our tests."], "caution": "Some of these results are doubtful; see the notes after them.", "structure": {"cell": {"a": 10.044, "b": 9.255, "c": 5.482, "beta": 113.38}, "sites": [["Na", "4e", 0, 0.1049, 0.25], ["Li", "4e", 0, 0.7311, 0.25], ["Zn", "8f", 0.2112, 0.4103, 0.1808], ["H", "8f", 0.1142, 0.1049, 0.6899], ["H", "8f", 0.1148, 0.2667, 0.1191], ["H", "8f", 0.1551, 0.5204, 0.3673]], "relaxed_in": "r²SCAN", "starting_structure": "a calculated one from the Alexandria database"}, "values": {"filled_shells": {"Zn 3d": {"electrons_per_atom": 10.0, "centre_eV": -5.29, "lower_mark_eV": -5.8, "upper_mark_eV": -4.3}, "H 1s": {"electrons_per_atom": 1.6, "centre_eV": -2.2, "lower_mark_eV": -5.8, "upper_mark_eV": -0.3}}, "shares_within_0.3_eV_of_the_valence_band_top_percent": {"H 1s": 84, "Zn 3d": 10, "the rest": 6}, "shares_within_0.3_eV_of_the_conduction_band_bottom_percent": {"H 1s": 6, "the rest": 94}, "shares_of_the_highest_filled_state_percent": {"H 1s": 84, "Zn 3d": 11, "the rest": 5}, "shares_of_the_lowest_empty_state_percent": {"H 1s": 5, "the rest": 95}}, "ground_state": {"method": "r²SCAN", "program": "our DFT code", "energy_above_hull_meV_per_atom": 30, "magnetic_order": "none"}, "notes_on_the_results": {"notes": ["The rest of the states lies in shells that aren't named, such as most elements' outer s, or in no orbital, as between the atoms. At the conduction-band bottom it is so large that the named shells are a poor description. Most metals' empty p shells aren't projected on, so their neighbours' counts and shares take in part of that weight."]}, "run_times": {"this_property": ["Our DFT code, r²SCAN single point with density of states (20 atoms, 80 k-points, 891-point k-mesh for the density of states): 35 s on 16 vCPUs (Intel Xeon)."]}}